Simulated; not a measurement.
{"formula": "CsGa3S5", "space_group": "P2_1/c", "property": "relaxed structure and formation energy", "method": {"name": "r²SCAN+rVV10", "program": "dft"}, "notes": ["A learned potential took the relaxation's first steps, and DFT finished it. No distortion of lower symmetry was looked for, except any that an order of spins or orbitals brings, so the crystal may be unstable against one.", "The hull is built from a list of measured and predicted phases of these elements, in the same method. Most of those were relaxed by a learned potential and then loosely by DFT, which in a few left the potential's cell as it was.", "A label such as Ga1 counts that element's sites, in the structure's order.", "The formation energy is relative to bcc Cs, α-Ga and orthorhombic S₈.", "Our list of phases has no other structure of this formula, so none was compared.", "The gap in r²SCAN+rVV10 is typically 20 to 30% too narrow, by our tests."], "values": {"formation_energy_eV_per_atom": -1.05, "energy_above_hull_meV_per_atom": 0, "cohesive_energy_eV_per_atom": 3.86, "band_gap_eV": 3.33, "gap_is_direct": true, "least_direct_gap_eV": 3.33, "density_g_per_cm3": 3.57, "volume_Å3_per_atom": 25.99, "magnetic_order": "none", "dimensions_of_bonding": 3, "is_polar": false, "nearest_neighbours_Å": {"Ga–S": 2.21, "Cs–S": 3.55}, "neighbours": {"Cs": "9 S at 3.55 to 3.79 Å [1 more S at 4.41 Å]", "Ga1, Ga2 and Ga3": "4 S at 2.21 to 2.35 Å [GaS₄ tetrahedron, angles 92 to 121°]", "S1 and S2": "2 Ga at 2.22 to 2.27 Å (109 to 115° apart) and 3 Cs at 3.62 to 3.79 Å", "S3": "2 Ga at 2.21 and 2.23 Å (108° apart) and 2 Cs at 3.61 and 3.68 Å", "S4": "3 Ga (2 at 2.28 and 1 at 2.35 Å)", "S5": "3 Ga (1 at 2.31, 1 at 2.33 and 1 at 2.35 Å) and 1 Cs at 3.55 Å"}, "shortest_distances_of_other_pairs_Å": {"Ga–Ga": 3.26}, "lowest_mixture_of_other_formulas": [{"formula": "Ga2S3", "space_group": "Cc", "share_of_atoms": 0.556, "formation_energy_eV_per_atom": -0.816, "structure_is_from": "the Materials Project"}, {"formula": "CsGaS2", "space_group": "C2/c", "share_of_atoms": 0.444, "formation_energy_eV_per_atom": -1.284, "structure_is_from": "OQMD"}], "energy_above_that_mixture_meV_per_atom": -27}, "structure": {"cell": {"a": 10.623, "b": 12.724, "c": 6.922, "beta": 91.06}, "sites": [["Cs", "4e", 0.1399, 0.0796, 0.3677], ["Ga", "4e", 0.1646, 0.7001, 0.4846], ["Ga", "4e", 0.3687, 0.038, 0.897], ["Ga", "4e", 0.4843, 0.724, 0.262], ["S", "4e", 0.0588, 0.6996, 0.7653], ["S", "4e", 0.1786, 0.534, 0.3713], ["S", "4e", 0.3344, 0.1908, 0.7479], ["S", "4e", 0.3572, 0.7089, 0.9936], ["S", "4e", 0.4543, 0.0505, 0.2118]], "relaxed_in": "r²SCAN+rVV10", "before_relaxation": {"source": "a calculated one from the Materials Project", "space_group": "P2_1/c", "cell": {"a": 10.81, "b": 12.831, "c": 6.973, "beta": 91.08}, "sites": [["Cs", "4e", 0.1393, 0.0828, 0.3658], ["Ga", "4e", 0.1703, 0.7, 0.4844], ["Ga", "4e", 0.3712, 0.0371, 0.8963], ["Ga", "4e", 0.4851, 0.7249, 0.2644], ["S", "4e", 0.0666, 0.7009, 0.7643], ["S", "4e", 0.184, 0.5346, 0.3731], ["S", "4e", 0.3376, 0.1887, 0.7466], ["S", "4e", 0.3602, 0.7104, 0.9966], ["S", "4e", 0.4549, 0.0525, 0.2089]]}}, "notes_on_the_results": {"notes": ["Through its 4 S, Ga1 shares corners with 5 Ga (Ga–S–Ga 109 to 119°). Through its 4 S, Ga2 shares an edge with 1 Ga, and corners with 4 Ga (Ga–S–Ga 104 to 115°). Through its 4 S, Ga3 shares corners with 7 Ga (Ga–S–Ga 101 to 119°). That count leaves out Cs.", "The relaxed crystal is itself among the listed phases, one from the Materials Project, and the Materials Project or the COD lists a sample in its space group.", "No moments survive from a start with parallel spins.", "The band gap is direct, at Γ. The valence bands are as high at the zone-boundary point k = (0.5, 0, 0), to within 0.01 eV. Here k is in the reciprocal axes of the conventional cell."], "on_the_method": {"known_error": "On compounds with a large volume per atom in our tests, it missed measured formation enthalpies by 0.06 eV per atom and volumes by 1.7% on average. Its competing phases and elements may have used any of our builds. Put on one zero, their energies agreed within 0.13 meV per atom in nine of ten, but about one magnetic run in fifty ended in another state."}}, "run_times": {"relaxation_and_ground_state": ["The learned potential PET-MAD, first guess at the structure, which DFT may not use (36 atoms): 14 s on 4 vCPUs (Intel Xeon).", "r²SCAN+rVV10 single point, 2 runs (36 atoms): 18 s (12 k-points, spin-polarised) and 20 s (54 k-points) on 16 vCPUs (AMD EPYC).", "r²SCAN+rVV10 relaxation (36 atoms, 12 k-points, 5 steps): 16 s on 16 vCPUs (AMD EPYC).", "r²SCAN+rVV10 single point with band energies, 2 runs (36 atoms, 12 k-points): 15 s (bands at 10 k-points) and 37 s (bands at 53 k-points) on 16 vCPUs (AMD EPYC).", "Together these used 29 vCPU-minutes."]}}